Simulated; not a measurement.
{"formula": "NiMnFeS3", "space_group": "P2_1/m", "property": "orbital make-up of the electronic states", "method": {"name": "r²SCAN+rVV10, with Löwdin's projections of the states", "program": "our DFT code", "known_error": "In our tests on 61 crystals, our DFT code and VASP agreed within 0.05 eV on a centre and 1 point on a share nine times in ten, but another choice of orbitals often changes a share by 10 to 60% of itself, and typically moves a centre by 0.1 eV, or by 0.3 for an early metal's d and 0.7 for a metal's p."}, "notes": ["Our DFT code projects the states on free atoms' orbitals, made orthogonal by Löwdin's method, and our own script averages over energy, so counts and shares are approximate.", "A shell's centre is the mean energy of the middle 80% of its filled states, over all its element's atoms, and its marks are the means around their 10% and 90% points. Its count includes its share of the bonds, so a formally empty shell has one too.", "Energies are from the Fermi level, and states are counted down to −12 eV, or −17 for S 3p. A shell may have gaps between its marks, so its centre is a mean and needn't be a level. Weight in a distant band can pull a mark far out, and the centre too.", "Densities of states are of both spins, and are converged to about 5%, except beside narrow peaks and in dips. Those at the Fermi level are averaged over about 0.1 eV, so beside a steep edge they take in its tail.", "The rest of the states lies in shells that aren't named, such as most elements' outer s, or in no orbital, as between the atoms. Most metals' empty p shells aren't projected on, so their neighbours' counts and shares take in part of that weight.", "The remaining notes are on the crystal's structure and ground state.", "r²SCAN+rVV10 can give a metal moments that are too large, or that the real one lacks, and can choose the wrong order."], "caution": "The crystal's structure or ground state is in some doubt; see the notes after the results.", "structure": {"cell": {"a": 6.477, "b": 3.505, "c": 9.253, "beta": 98.34}, "sites": [["Ni", "2e", 0.0631, 0.25, 0.4192], ["Mn", "2e", 0.221, 0.25, 0.697], ["Fe", "2e", 0.617, 0.25, 0.0862], ["S", "2e", 0.5664, 0.25, 0.8388], ["S", "2e", 0.7353, 0.25, 0.497], ["S", "2e", 0.9483, 0.25, 0.179]], "relaxed_in": "r²SCAN+rVV10", "starting_structure": "a calculated one from the Open Quantum Materials Database"}, "values": {"filled_shells": {"Ni 3d": {"electrons_per_atom": 8.7, "centre_eV": -2.35, "lower_mark_eV": -4.8, "upper_mark_eV": -0.8}, "Mn 3d": {"electrons_per_atom": 5.4, "centre_eV": -3.47, "lower_mark_eV": -5.5, "upper_mark_eV": -1.4}, "Fe 3d": {"electrons_per_atom": 6.5, "centre_eV": -3.77, "lower_mark_eV": -5.9, "upper_mark_eV": -1.1}, "S 3p": {"electrons_per_atom": 4.7, "centre_eV": -4.34, "lower_mark_eV": -6.4, "upper_mark_eV": -1.4}}, "states_at_the_fermi_level_per_eV_per_atom": 0.12, "mean_states_per_eV_per_atom_in_ranges_from_the_fermi_level": {"−1.5 to 0 eV": 0.67, "−0.3 to 0 eV": 0.25, "0 to 0.3 eV": 0.39, "0 to 1.5 eV": 0.66}, "shares_at_the_fermi_level_percent": {"Fe 3d": 41, "S 3p": 25, "Ni 3d": 24, "Mn 3d": 4, "the rest": 5}, "states_at_the_fermi_level_per_eV_per_atom_of_its_element": {"Ni 3d": 0.17, "Mn 3d": 0.026, "Fe 3d": 0.29, "S 3p": 0.06}}, "ground_state": {"method": "r²SCAN+rVV10", "program": "our DFT code", "energy_above_hull_meV_per_atom": 141, "magnetic_order": "antiferromagnetic"}, "notes_on_the_results": {"notes": ["Within 1.5 eV of the Fermi level the density of states, per eV and atom and averaged over about 0.1 eV, is highest (1.22) at −1.45 eV. Within 1.5 eV of the Fermi level it is lowest (0.11) at −0.05 eV.", "The remaining notes are on the crystal's structure and ground state.", "Against the structure on which the magnetic orders were first compared, the lowest one's relaxation strains the crystal by up to 1.4% and shifts atoms by up to 0.11 Å.", "The ground state's bands, in r²SCAN+rVV10, touch or overlap only slightly, and that functional can close a real gap."]}, "run_times": {"this_property": ["Our DFT code, r²SCAN+rVV10 single point with density of states (24 atoms, 120 k-points, 665-point k-mesh for the density of states, spin-polarised): 2.6 min on 16 vCPUs (AMD EPYC)."]}}